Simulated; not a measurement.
{"material": "amorphous Sc₀.₆Ge₀.₄O₁.₂₄N₀.₃₁ on 4H-SiC", "family": "amorphous insulators on GaN and silicon carbide", "design": {"channel": "4H-SiC", "host": "Sc", "guest": "Ge", "share": 0.4, "nitrogen": 0.2}, "what": "one periodic stack of amorphous Sc₀.₆Ge₀.₄O₁.₂₄N₀.₃₁ and 4H-SiC(0001), with two interfaces", "formula": "Sc25C120Ge17H24N15O61Si120", "method": "Quenched from the melt with the learned potential PET-MAD, and partly relaxed in r²SCAN with the channel's inner planes held. The barriers use this stack's line-up, HSE06 edges for the channel, and dielectric-dependent PBE0 edges for the vibrating glass. The channel is two mirrored halves, whose backs are capped with hydrogen and face each other across a gap.", "check_against_measurements": {"summary": "Barriers for holes were compared with 18 photoemission values from three groups, mostly of simple oxides on GaN. A change of insulator within one group's values was 0.63 eV off, against 1.03 eV for predicting no change, but among the metal oxides alone it was hardly better than predicting no change. Barriers for electrons failed the same check (1.6 eV off, no better than no change), and oxynitrides, the interface's own dipole and the other properties are unchecked.", "properties": {"barrier for holes": {"bar": "missed, with an error in a change of 0.63 eV, where 0.5 was allowed and predicting no change gives 1.03", "least_change_taken_as_resolved": "0.65 eV"}}, "failed": {"barrier for electrons": "an error in a change of 1.63 eV, against a bar of 0.50 and 1.60 for predicting no change"}}, "known_limit": "Against 12 measured cases on GaN and SiC, ten of this method's conduction edges were within about 0.8 eV, as often high as low. MgO's was about 3 eV too low, and that of an oxide of Al and Ti 1.5 eV too high. So a change in the barrier for electrons between insulators was no better than predicting none.", "caveats": ["By our own rule, a cell is partly crystallised if its cations' strongest Bragg peak is over half a perfect crystal's. Glassy ones have 0.15 to 0.4 of it, and some lie between.", "The hybrid's gaps of these glasses can miss those of real films by about 2 eV either way. Silica's is 9.9 eV against a measured 8.9 (Afanas'ev and Stesmans, 2000), and MgO's barriers on GaN are 2.3 eV for holes and 0.1 for electrons, against a measured 1.2 and 2.8 (Supardan and colleagues, 2019)."], "quench_ps": 13.8, "partly_crystallised": false, "strongest_bragg_peak_of_the_cations": 0.32, "barriers_ev": {"electrons": 0.088, "holes": 1.496}, "r2scan_gap_at_one_k_point_ev": 0.119, "largest_force_left_ev_angstrom": 0.897, "structure_from_learned_potential": {"lattice_angstrom": [[9.228, 5.328, 0.0], [-9.228, 5.328, 0.0], [0.0, 0.0, 44.619]], "sites_fractional": [["Si", 0.0006, 0.5073, 0.6144], ["Si", 0.1707, 0.8417, 0.6158], ["Si", 0.0043, 0.008, 0.617], ["Si", 0.1659, 0.3387, 0.6137], ["Si", 0.3332, 0.6709, 0.6142], ["Si", 0.3366, 0.1714, 0.6132], ["Si", 0.4972, 0.4998, 0.6142], ["Si", 0.6663, 0.8364, 0.6138], ["Si", 0.498, 0.0028, 0.6141], ["Si", 0.6611, 0.3361, 0.6161], ["Si", 0.8313, 0.672, 0.6153], ["Si", 0.8349, 0.1768, 0.6144], ["C", 0.1679, 0.6729, 0.6003], ["C", 0.3337, 0.0042, 0.5992], ["C", 0.1678, 0.1713, 0.6005], ["C", 0.3328, 0.5038, 0.6], ["C", 0.5, 0.8365, 0.5999], ["C", 0.4995, 0.3369, 0.5991], ["C", 0.6644, 0.6683, 0.6], ["C", 0.8355, 0.0061, 0.6011], ["C", 0.6656, 0.171, 0.6007], ["C", 0.8305, 0.5033, 0.6013], ["C", 0.0005, 0.8384, 0.6014], ["C", 0.0009, 0.3399, 0.5994], ["Si", 0.1668, 0.6679, 0.5582], ["Si", 0.3332, 0.0004, 0.5577], ["Si", 0.1664, 0.1669, 0.5582], ["Si", 0.3332, 0.5006, 0.5579], ["Si", 0.4999, 0.8338, 0.5579], ["Si", 0.5002, 0.3339, 0.5576], ["Si", 0.6663, 0.6667, 0.558], ["Si", 0.8341, 0.0011, 0.5585], ["Si", 0.6664, 0.1676, 0.5583], ["Si", 0.8324, 0.5004, 0.5586], ["Si", 0.0001, 0.8344, 0.5588], ["Si", 0.0001, 0.3344, 0.5577], ["C", 0.1667, 0.5, 0.5438], ["C", 0.3333, 0.8333, 0.5438], ["C", 0.1667, 1.0, 0.5438], ["C", 0.3333, 0.3333, 0.5438], ["C", 0.5, 0.6667, 0.5438], ["C", 0.5, 0.1667, 0.5438], ["C", 0.6667, 0.5, 0.5438], ["C", 0.8333, 0.8333, 0.5438], ["C", 0.6667, 1.0, 0.5438], ["C", 0.8333, 0.3333, 0.5438], ["C", 0.0, 0.6667, 0.5438], ["C", 0.0, 0.1667, 0.5438], ["Si", 0.1667, 0.5, 0.5013], ["Si", 0.3333, 0.8333, 0.5013], ["Si", 0.1667, 1.0, 0.5013], ["Si", 0.3333, 0.3333, 0.5013], ["Si", 0.5, 0.6667, 0.5013], ["Si", 0.5, 0.1667, 0.5013], ["Si", 0.6667, 0.5, 0.5013], ["Si", 0.8333, 0.8333, 0.5013], ["Si", 0.6667, 1.0, 0.5013], ["Si", 0.8333, 0.3333, 0.5013], ["Si", 0.0, 0.6667, 0.5013], ["Si", 0.0, 0.1667, 0.5013], ["C", 0.1667, 0.6667, 0.4872], ["C", 0.3333, 0.0, 0.4872], ["C", 0.1667, 0.1667, 0.4872], ["C", 0.3333, 0.5, 0.4872], ["C", 0.5, 0.8333, 0.4872], ["C", 0.5, 0.3333, 0.4872], ["C", 0.6667, 0.6667, 0.4872], ["C", 0.8333, 0.0, 0.4872], ["C", 0.6667, 0.1667, 0.4872], ["C", 0.8333, 0.5, 0.4872], ["C", 0.0, 0.8333, 0.4872], ["C", 0.0, 0.3333, 0.4872], ["Si", 0.1667, 0.6667, 0.4449], ["Si", 0.3333, 0.0, 0.4449], ["Si", 0.1667, 0.1667, 0.4449], ["Si", 0.3333, 0.5, 0.4449], ["Si", 0.5, 0.8333, 0.4449], ["Si", 0.5, 0.3333, 0.4449], ["Si", 0.6667, 0.6667, 0.4449], ["Si", 0.8333, 0.0, 0.4449], ["Si", 0.6667, 0.1667, 0.4449], ["Si", 0.8333, 0.5, 0.4449], ["Si", 0.0, 0.8333, 0.4449], ["Si", 0.0, 0.3333, 0.4449], ["C", 1.0, 0.5, 0.4309], ["C", 0.1667, 0.8333, 0.4309], ["C", 0.0, 0.0, 0.4309], ["C", 0.1667, 0.3333, 0.4309], ["C", 0.3333, 0.6667, 0.4309], ["C", 0.3333, 0.1667, 0.4309], ["C", 0.5, 0.5, 0.4309], ["C", 0.6667, 0.8333, 0.4309], ["C", 0.5, 1.0, 0.4309], ["C", 0.6667, 0.3333, 0.4309], ["C", 0.8333, 0.6667, 0.4309], ["C", 0.8333, 0.1667, 0.4309], ["Si", 1.0, 0.5, 0.3885], ["Si", 0.1667, 0.8333, 0.3885], ["Si", 0.0, 0.0, 0.3885], ["Si", 0.1667, 0.3333, 0.3885], ["Si", 0.3333, 0.6667, 0.3885], ["Si", 0.3333, 0.1667, 0.3885], ["Si", 0.5, 0.5, 0.3885], ["Si", 0.6667, 0.8333, 0.3885], ["Si", 0.5, 1.0, 0.3885], ["Si", 0.6667, 0.3333, 0.3885], ["Si", 0.8333, 0.6667, 0.3885], ["Si", 0.8333, 0.1667, 0.3885], ["C", 0.1667, 0.6667, 0.3743], ["C", 0.3333, 0.0, 0.3743], ["C", 0.1667, 0.1667, 0.3743], ["C", 0.3333, 0.5, 0.3743], ["C", 0.5, 0.8333, 0.3743], ["C", 0.5, 0.3333, 0.3743], ["C", 0.6667, 0.6667, 0.3743], ["C", 0.8333, 0.0, 0.3743], ["C", 0.6667, 0.1667, 0.3743], ["C", 0.8333, 0.5, 0.3743], ["C", 0.0, 0.8333, 0.3743], ["C", 0.0, 0.3333, 0.3743], ["H", 0.1667, 0.6667, 0.3503], ["H", 0.3333, 0.0, 0.3503], ["H", 0.1667, 0.1667, 0.3503], ["H", 0.3333, 0.5, 0.3503], ["H", 0.5, 0.8333, 0.3503], ["H", 0.5, 0.3333, 0.3503], ["H", 0.6667, 0.6667, 0.3503], ["H", 0.8333, 0.0, 0.3503], ["H", 0.6667, 0.1667, 0.3503], ["H", 0.8333, 0.5, 0.3503], ["H", 0.0, 0.8333, 0.3503], ["H", 0.0, 0.3333, 0.3503], ["Si", 0.0087, 0.5063, 0.9989], ["Si", 0.1692, 0.8376, 0.9992], ["Si", 0.0009, 0.0025, 0.9985], ["Si", 0.1755, 0.3353, 0.9998], ["Si", 0.3314, 0.6653, 0.9991], ["Si", 0.3386, 0.1714, 0.9974], ["Si", 0.5062, 0.5072, 0.0025], ["Si", 0.6676, 0.833, 0.9992], ["Si", 0.5055, 0.0046, 0.9984], ["Si", 0.6723, 0.3372, 0.0015], ["Si", 0.8393, 0.6762, 0.9987], ["Si", 0.8371, 0.1669, 0.0033], ["C", 0.1695, 0.6703, 0.0138], ["C", 0.3384, 0.0052, 0.0127], ["C", 0.1708, 0.1681, 0.0132], ["C", 0.3356, 0.5025, 0.0149], ["C", 0.4999, 0.8343, 0.0126], ["C", 0.5038, 0.3364, 0.0138], ["C", 0.6713, 0.6712, 0.015], ["C", 0.8339, 0.999, 0.0146], ["C", 0.6696, 0.1689, 0.015], ["C", 0.8399, 0.5049, 0.0132], ["C", 0.0051, 0.8393, 0.014], ["C", 0.0074, 0.3376, 0.0132], ["Si", 0.167, 0.6674, 0.0562], ["Si", 0.3341, 0.0012, 0.0556], ["Si", 0.1675, 0.1664, 0.0558], ["Si", 0.3333, 0.5004, 0.0567], ["Si", 0.4997, 0.8334, 0.0557], ["Si", 0.5002, 0.3333, 0.0564], ["Si", 0.6678, 0.6679, 0.0566], ["Si", 0.8332, 0.9989, 0.0566], ["Si", 0.6663, 0.1664, 0.0569], ["Si", 0.835, 0.5014, 0.056], ["Si", 0.0009, 0.8346, 0.0559], ["Si", 0.002, 0.3346, 0.0563], ["C", 0.1667, 0.5, 0.0704], ["C", 0.3333, 0.8333, 0.0704], ["C", 0.1667, 1.0, 0.0704], ["C", 0.3333, 0.3333, 0.0704], ["C", 0.5, 0.6667, 0.0704], ["C", 0.5, 0.1667, 0.0704], ["C", 0.6667, 0.5, 0.0704], ["C", 0.8333, 0.8333, 0.0704], ["C", 0.6667, 1.0, 0.0704], ["C", 0.8333, 0.3333, 0.0704], ["C", 0.0, 0.6667, 0.0704], ["C", 0.0, 0.1667, 0.0704], ["Si", 0.1667, 0.5, 0.1129], ["Si", 0.3333, 0.8333, 0.1129], ["Si", 0.1667, 1.0, 0.1129], ["Si", 0.3333, 0.3333, 0.1129], ["Si", 0.5, 0.6667, 0.1129], ["Si", 0.5, 0.1667, 0.1129], ["Si", 0.6667, 0.5, 0.1129], ["Si", 0.8333, 0.8333, 0.1129], ["Si", 0.6667, 1.0, 0.1129], ["Si", 0.8333, 0.3333, 0.1129], ["Si", 0.0, 0.6667, 0.1129], ["Si", 0.0, 0.1667, 0.1129], ["C", 0.1667, 0.6667, 0.127], ["C", 0.3333, 0.0, 0.127], ["C", 0.1667, 0.1667, 0.127], ["C", 0.3333, 0.5, 0.127], ["C", 0.5, 0.8333, 0.127], ["C", 0.5, 0.3333, 0.127], ["C", 0.6667, 0.6667, 0.127], ["C", 0.8333, 0.0, 0.127], ["C", 0.6667, 0.1667, 0.127], ["C", 0.8333, 0.5, 0.127], ["C", 0.0, 0.8333, 0.127], ["C", 0.0, 0.3333, 0.127], ["Si", 0.1667, 0.6667, 0.1693], ["Si", 0.3333, 0.0, 0.1693], ["Si", 0.1667, 0.1667, 0.1693], ["Si", 0.3333, 0.5, 0.1693], ["Si", 0.5, 0.8333, 0.1693], ["Si", 0.5, 0.3333, 0.1693], ["Si", 0.6667, 0.6667, 0.1693], ["Si", 0.8333, 0.0, 0.1693], ["Si", 0.6667, 0.1667, 0.1693], ["Si", 0.8333, 0.5, 0.1693], ["Si", 0.0, 0.8333, 0.1693], ["Si", 0.0, 0.3333, 0.1693], ["C", 1.0, 0.5, 0.1833], ["C", 0.1667, 0.8333, 0.1833], ["C", 0.0, 0.0, 0.1833], ["C", 0.1667, 0.3333, 0.1833], ["C", 0.3333, 0.6667, 0.1833], ["C", 0.3333, 0.1667, 0.1833], ["C", 0.5, 0.5, 0.1833], ["C", 0.6667, 0.8333, 0.1833], ["C", 0.5, 1.0, 0.1833], ["C", 0.6667, 0.3333, 0.1833], ["C", 0.8333, 0.6667, 0.1833], ["C", 0.8333, 0.1667, 0.1833], ["Si", 1.0, 0.5, 0.2257], ["Si", 0.1667, 0.8333, 0.2257], ["Si", 0.0, 0.0, 0.2257], ["Si", 0.1667, 0.3333, 0.2257], ["Si", 0.3333, 0.6667, 0.2257], ["Si", 0.3333, 0.1667, 0.2257], ["Si", 0.5, 0.5, 0.2257], ["Si", 0.6667, 0.8333, 0.2257], ["Si", 0.5, 1.0, 0.2257], ["Si", 0.6667, 0.3333, 0.2257], ["Si", 0.8333, 0.6667, 0.2257], ["Si", 0.8333, 0.1667, 0.2257], ["C", 0.1667, 0.6667, 0.2399], ["C", 0.3333, 0.0, 0.2399], ["C", 0.1667, 0.1667, 0.2399], ["C", 0.3333, 0.5, 0.2399], ["C", 0.5, 0.8333, 0.2399], ["C", 0.5, 0.3333, 0.2399], ["C", 0.6667, 0.6667, 0.2399], ["C", 0.8333, 0.0, 0.2399], ["C", 0.6667, 0.1667, 0.2399], ["C", 0.8333, 0.5, 0.2399], ["C", 0.0, 0.8333, 0.2399], ["C", 0.0, 0.3333, 0.2399], ["H", 0.1667, 0.6667, 0.2638], ["H", 0.3333, 0.0, 0.2638], ["H", 0.1667, 0.1667, 0.2638], ["H", 0.3333, 0.5, 0.2638], ["H", 0.5, 0.8333, 0.2638], ["H", 0.5, 0.3333, 0.2638], ["H", 0.6667, 0.6667, 0.2638], ["H", 0.8333, 0.0, 0.2638], ["H", 0.6667, 0.1667, 0.2638], ["H", 0.8333, 0.5, 0.2638], ["H", 0.0, 0.8333, 0.2638], ["H", 0.0, 0.3333, 0.2638], ["N", 0.1791, 0.857, 0.6537], ["Sc", 0.8074, 0.0138, 0.6761], ["O", 0.4323, 0.4591, 0.9126], ["O", 0.1805, 0.842, 0.9629], ["O", 0.3396, 0.8412, 0.7018], ["O", 0.0047, 0.6077, 0.9099], ["O", 0.5066, 0.1591, 0.8132], ["O", 0.6387, 0.3312, 0.6521], ["O", 0.796, 0.5842, 0.7588], ["N", 0.5203, 0.0239, 0.9593], ["O", 0.9262, 0.6634, 0.7123], ["N", 0.8133, 0.2658, 0.9171], ["O", 0.8127, 0.9251, 0.8472], ["Ge", 0.1585, 0.5953, 0.9285], ["O", 0.6087, 0.3114, 0.751], ["Sc", 0.9955, 0.2331, 0.9322], ["O", 0.5861, 0.4984, 0.8033], ["O", 0.6676, 0.8333, 0.6502], ["Sc", 0.4429, 0.562, 0.8157], ["O", 0.0807, 0.8144, 0.7581], ["O", 0.1912, 0.3353, 0.9619], ["Sc", 0.4898, 0.1459, 0.8585], ["O", 0.6586, 0.0204, 0.7008], ["O", 0.4849, 0.994, 0.6502], ["Sc", 0.6415, 0.6605, 0.6793], ["Sc", 0.4912, 0.9656, 0.803], ["Ge", 0.2269, 0.1226, 0.7276], ["Sc", 0.2874, 0.8813, 0.7461], ["O", 0.8264, 0.6861, 0.6518], ["N", 0.8422, 0.69, 0.9615], ["O", 0.8324, 0.3807, 0.7176], ["Ge", 0.8012, 0.918, 0.804], ["Ge", 0.7271, 0.4704, 0.726], ["O", 0.9367, 0.3456, 0.8555], ["Ge", 0.7788, 0.2561, 0.8778], ["O", 0.0544, 0.0712, 0.7473], ["O", 0.1262, 0.2519, 0.86], ["Sc", 0.887, 0.8041, 0.7464], ["O", 0.3113, 0.1052, 0.7604], ["Ge", 0.3442, 0.9797, 0.675], ["N", 0.3485, 0.1849, 0.9579], ["Sc", 0.6124, 0.8534, 0.8623], ["O", 0.8339, 0.1683, 0.9665], ["Ge", 0.2884, 0.8287, 0.8788], ["O", 0.7602, 0.5944, 0.9056], ["O", 0.9392, 0.0703, 0.9069], ["Sc", 0.8107, 0.6107, 0.8062], ["Sc", 0.48, 0.2954, 0.7852], ["N", 0.011, 0.0228, 0.6561], ["Sc", 0.6284, 0.8803, 0.7331], ["O", 0.1806, 0.5312, 0.7052], ["Sc", 0.8327, 0.5258, 0.9399], ["O", 0.317, 0.6441, 0.9624], ["O", 0.3362, 0.6664, 0.6505], ["Sc", 0.6463, 0.1611, 0.7289], ["O", 0.0199, 0.513, 0.9611], ["O", 0.7967, 0.8409, 0.7057], ["N", 0.0693, 0.3689, 0.7602], ["O", 0.9767, 0.5679, 0.7977], ["Ge", 0.3656, 0.3533, 0.9451], ["O", 0.6608, 0.3282, 0.8733], ["O", 0.5299, 0.6235, 0.8548], ["O", 0.9826, 0.8562, 0.8951], ["Sc", 0.965, 0.3771, 0.6827], ["Ge", 0.4856, 0.3119, 0.6774], ["O", 0.1163, 0.7411, 0.8594], ["Ge", 0.1264, 0.1987, 0.6761], ["O", 0.7904, 0.1139, 0.75], ["O", 0.6599, 0.8206, 0.9625], ["O", 0.1613, 0.3417, 0.6505], ["O", 0.0024, 0.5102, 0.6503], ["Ge", 0.1258, 0.4243, 0.8679], ["N", 0.9125, 0.8304, 0.799], ["O", 0.6473, 0.8045, 0.9044], ["Sc", 0.4938, 0.6878, 0.9326], ["O", 0.8431, 0.1937, 0.6507], ["Ge", 0.6874, 0.1745, 0.9465], ["O", 0.341, 0.0099, 0.8908], ["O", 0.4685, 0.1427, 0.6972], ["N", 0.986, 0.2007, 0.7003], ["O", 0.6864, 0.3334, 0.9641], ["Sc", 0.1311, 0.9647, 0.7935], ["Ge", 0.3346, 0.6806, 0.6889], ["Sc", 0.9947, 0.017, 0.869], ["O", 0.4073, 0.8593, 0.8485], ["O", 0.4943, 0.4887, 0.6507], ["Ge", 0.9361, 0.6824, 0.8822], ["O", 0.4937, 0.6994, 0.7047], ["Ge", 0.2548, 0.5113, 0.7467], ["O", 0.1879, 0.9611, 0.708], ["Sc", 0.8439, 0.8525, 0.9327], ["O", 0.5061, 0.9677, 0.7566], ["N", 0.6002, 0.4722, 0.7011], ["Sc", 0.0044, 0.5871, 0.7518], ["Sc", 0.9992, 0.8171, 0.6792], ["O", 0.2763, 0.8791, 0.7979], ["O", 0.6025, 0.8527, 0.8123], ["N", 0.2139, 0.521, 0.833], ["Sc", 0.0756, 0.3143, 0.8051], ["O", 0.8199, 0.609, 0.8514], ["N", 0.2906, 0.3263, 0.8033], ["Sc", 0.3312, 0.9867, 0.9375], ["O", 0.2223, 0.6672, 0.7583], ["O", 0.6519, 0.0821, 0.8639], ["Ge", 0.266, 0.2415, 0.8391], ["O", 0.4969, 0.5116, 0.9657], ["Sc", 0.1631, 0.6773, 0.818], ["Ge", 0.9743, 0.1932, 0.7411], ["O", 0.733, 0.8444, 0.7649], ["N", 0.1353, 0.4337, 0.9083], ["O", 0.4193, 0.2956, 0.8611], ["N", 0.289, 0.2663, 0.7001], ["O", 0.1693, 0.049, 0.8379], ["N", 0.3179, 0.7579, 0.913], ["Sc", 0.5963, 0.4967, 0.876], ["O", 0.3473, 0.1749, 0.65], ["O", 0.9267, 0.1089, 0.8019], ["O", 0.9847, 0.0095, 0.9625]]}, "structure_after_r2scan": {"lattice_angstrom": [[9.228, 5.328, 0.0], [-9.228, 5.328, 0.0], [0.0, 0.0, 44.619]], "sites_fractional": [["Si", 0.0002, 0.5028, 0.6141], ["Si", 0.1709, 0.839, 0.6154], ["Si", 0.0023, 0.0047, 0.6181], ["Si", 0.1662, 0.3341, 0.6144], ["Si", 0.3329, 0.6664, 0.6133], ["Si", 0.3376, 0.17, 0.6136], ["Si", 0.4995, 0.4966, 0.6129], ["Si", 0.6631, 0.8297, 0.6134], ["Si", 0.4976, 0.9987, 0.6134], ["Si", 0.668, 0.3334, 0.6136], ["Si", 0.8309, 0.6688, 0.615], ["Si", 0.8309, 0.1681, 0.6127], ["C", 0.1672, 0.6691, 0.6005], ["C", 0.3338, 0.0027, 0.5995], ["C", 0.1677, 0.1673, 0.6013], ["C", 0.3328, 0.4992, 0.6002], ["C", 0.499, 0.833, 0.5996], ["C", 0.5024, 0.3329, 0.5992], ["C", 0.6648, 0.6652, 0.5996], ["C", 0.8333, 0.9997, 0.6012], ["C", 0.6644, 0.1665, 0.5995], ["C", 0.8323, 0.5018, 0.6005], ["C", 0.0, 0.836, 0.602], ["C", 0.9999, 0.3345, 0.6], ["Si", 0.1668, 0.6675, 0.5581], ["Si", 0.3333, 0.0005, 0.5577], ["Si", 0.1665, 0.1663, 0.5584], ["Si", 0.333, 0.4997, 0.5578], ["Si", 0.4999, 0.8333, 0.5576], ["Si", 0.5006, 0.3331, 0.5574], ["Si", 0.6666, 0.6664, 0.5577], ["Si", 0.834, 0.9998, 0.5584], ["Si", 0.6661, 0.1665, 0.5575], ["Si", 0.8333, 0.5008, 0.5581], ["Si", 0.0003, 0.8344, 0.5589], ["Si", 0.0005, 0.334, 0.5579], ["C", 0.1667, 0.5, 0.5438], ["C", 0.3333, 0.8333, 0.5438], ["C", 0.1667, 1.0, 0.5438], ["C", 0.3333, 0.3333, 0.5438], ["C", 0.5, 0.6667, 0.5438], ["C", 0.5, 0.1667, 0.5438], ["C", 0.6667, 0.5, 0.5438], ["C", 0.8333, 0.8333, 0.5438], ["C", 0.6667, 1.0, 0.5438], ["C", 0.8333, 0.3333, 0.5438], ["C", 0.0, 0.6667, 0.5438], ["C", 0.0, 0.1667, 0.5438], ["Si", 0.1667, 0.5, 0.5013], ["Si", 0.3333, 0.8333, 0.5013], ["Si", 0.1667, 1.0, 0.5013], ["Si", 0.3333, 0.3333, 0.5013], ["Si", 0.5, 0.6667, 0.5013], ["Si", 0.5, 0.1667, 0.5013], ["Si", 0.6667, 0.5, 0.5013], ["Si", 0.8333, 0.8333, 0.5013], ["Si", 0.6667, 1.0, 0.5013], ["Si", 0.8333, 0.3333, 0.5013], ["Si", 0.0, 0.6667, 0.5013], ["Si", 0.0, 0.1667, 0.5013], ["C", 0.1667, 0.6667, 0.4872], ["C", 0.3333, 0.0, 0.4872], ["C", 0.1667, 0.1667, 0.4872], ["C", 0.3333, 0.5, 0.4872], ["C", 0.5, 0.8333, 0.4872], ["C", 0.5, 0.3333, 0.4872], ["C", 0.6667, 0.6667, 0.4872], ["C", 0.8333, 0.0, 0.4872], ["C", 0.6667, 0.1667, 0.4872], ["C", 0.8333, 0.5, 0.4872], ["C", 0.0, 0.8333, 0.4872], ["C", 0.0, 0.3333, 0.4872], ["Si", 0.1667, 0.6667, 0.4449], ["Si", 0.3333, 0.0, 0.4449], ["Si", 0.1667, 0.1667, 0.4449], ["Si", 0.3333, 0.5, 0.4449], ["Si", 0.5, 0.8333, 0.4449], ["Si", 0.5, 0.3333, 0.4449], ["Si", 0.6667, 0.6667, 0.4449], ["Si", 0.8333, 0.0, 0.4449], ["Si", 0.6667, 0.1667, 0.4449], ["Si", 0.8333, 0.5, 0.4449], ["Si", 0.0, 0.8333, 0.4449], ["Si", 0.0, 0.3333, 0.4449], ["C", 1.0, 0.5, 0.4309], ["C", 0.1667, 0.8333, 0.4309], ["C", 0.0, 0.0, 0.4309], ["C", 0.1667, 0.3333, 0.4309], ["C", 0.3333, 0.6667, 0.4309], ["C", 0.3333, 0.1667, 0.4309], ["C", 0.5, 0.5, 0.4309], ["C", 0.6667, 0.8333, 0.4309], ["C", 0.5, 1.0, 0.4309], ["C", 0.6667, 0.3333, 0.4309], ["C", 0.8333, 0.6667, 0.4309], ["C", 0.8333, 0.1667, 0.4309], ["Si", 1.0, 0.5, 0.3885], ["Si", 0.1667, 0.8333, 0.3885], ["Si", 0.0, 0.0, 0.3885], ["Si", 0.1667, 0.3333, 0.3885], ["Si", 0.3333, 0.6667, 0.3885], ["Si", 0.3333, 0.1667, 0.3885], ["Si", 0.5, 0.5, 0.3885], ["Si", 0.6667, 0.8333, 0.3885], ["Si", 0.5, 1.0, 0.3885], ["Si", 0.6667, 0.3333, 0.3885], ["Si", 0.8333, 0.6667, 0.3885], ["Si", 0.8333, 0.1667, 0.3885], ["C", 0.1667, 0.6667, 0.3743], ["C", 0.3333, 0.0, 0.3743], ["C", 0.1667, 0.1667, 0.3743], ["C", 0.3333, 0.5, 0.3743], ["C", 0.5, 0.8333, 0.3743], ["C", 0.5, 0.3333, 0.3743], ["C", 0.6667, 0.6667, 0.3743], ["C", 0.8333, 0.0, 0.3743], ["C", 0.6667, 0.1667, 0.3743], ["C", 0.8333, 0.5, 0.3743], ["C", 0.0, 0.8333, 0.3743], ["C", 0.0, 0.3333, 0.3743], ["H", 0.1667, 0.6667, 0.3503], ["H", 0.3333, 0.0, 0.3503], ["H", 0.1667, 0.1667, 0.3503], ["H", 0.3333, 0.5, 0.3503], ["H", 0.5, 0.8333, 0.3503], ["H", 0.5, 0.3333, 0.3503], ["H", 0.6667, 0.6667, 0.3503], ["H", 0.8333, 0.0, 0.3503], ["H", 0.6667, 0.1667, 0.3503], ["H", 0.8333, 0.5, 0.3503], ["H", 0.0, 0.8333, 0.3503], ["H", 0.0, 0.3333, 0.3503], ["Si", 0.006, 0.5005, 0.9995], ["Si", 0.1659, 0.8323, 0.9994], ["Si", 0.9976, 0.0, 0.9987], ["Si", 0.1716, 0.331, 0.0005], ["Si", 0.3282, 0.6603, 0.9995], ["Si", 0.3342, 0.1667, 0.9985], ["Si", 0.5024, 0.5028, 0.0024], ["Si", 0.6643, 0.8293, 0.9994], ["Si", 0.5015, 0.9997, 0.9987], ["Si", 0.6687, 0.3323, 0.0018], ["Si", 0.8356, 0.6713, 0.9985], ["Si", 0.8329, 0.1626, 0.0037], ["C", 0.1668, 0.6662, 0.014], ["C", 0.3348, 0.0004, 0.0129], ["C", 0.1673, 0.1643, 0.0137], ["C", 0.3331, 0.4985, 0.0151], ["C", 0.4972, 0.8305, 0.0126], ["C", 0.5014, 0.3332, 0.0139], ["C", 0.6681, 0.6672, 0.0147], ["C", 0.8309, 0.9955, 0.0148], ["C", 0.6662, 0.165, 0.0152], ["C", 0.8371, 0.501, 0.013], ["C", 0.002, 0.8358, 0.0136], ["C", 0.0038, 0.3327, 0.0136], ["Si", 0.1666, 0.6667, 0.0563], ["Si", 0.3334, 0.0003, 0.0558], ["Si", 0.1666, 0.1656, 0.0561], ["Si", 0.333, 0.4998, 0.0569], ["Si", 0.4991, 0.8327, 0.0557], ["Si", 0.4998, 0.3329, 0.0565], ["Si", 0.6673, 0.6671, 0.0566], ["Si", 0.8326, 0.9981, 0.0567], ["Si", 0.6656, 0.1657, 0.057], ["Si", 0.8345, 0.5008, 0.056], ["Si", 0.0003, 0.834, 0.0559], ["Si", 0.0014, 0.3337, 0.0565], ["C", 0.1667, 0.5, 0.0704], ["C", 0.3333, 0.8333, 0.0704], ["C", 0.1667, 1.0, 0.0704], ["C", 0.3333, 0.3333, 0.0704], ["C", 0.5, 0.6667, 0.0704], ["C", 0.5, 0.1667, 0.0704], ["C", 0.6667, 0.5, 0.0704], ["C", 0.8333, 0.8333, 0.0704], ["C", 0.6667, 1.0, 0.0704], ["C", 0.8333, 0.3333, 0.0704], ["C", 0.0, 0.6667, 0.0704], ["C", 0.0, 0.1667, 0.0704], ["Si", 0.1667, 0.5, 0.1129], ["Si", 0.3333, 0.8333, 0.1129], ["Si", 0.1667, 1.0, 0.1129], ["Si", 0.3333, 0.3333, 0.1129], ["Si", 0.5, 0.6667, 0.1129], ["Si", 0.5, 0.1667, 0.1129], ["Si", 0.6667, 0.5, 0.1129], ["Si", 0.8333, 0.8333, 0.1129], ["Si", 0.6667, 1.0, 0.1129], ["Si", 0.8333, 0.3333, 0.1129], ["Si", 0.0, 0.6667, 0.1129], ["Si", 0.0, 0.1667, 0.1129], ["C", 0.1667, 0.6667, 0.127], ["C", 0.3333, 0.0, 0.127], ["C", 0.1667, 0.1667, 0.127], ["C", 0.3333, 0.5, 0.127], ["C", 0.5, 0.8333, 0.127], ["C", 0.5, 0.3333, 0.127], ["C", 0.6667, 0.6667, 0.127], ["C", 0.8333, 0.0, 0.127], ["C", 0.6667, 0.1667, 0.127], ["C", 0.8333, 0.5, 0.127], ["C", 0.0, 0.8333, 0.127], ["C", 0.0, 0.3333, 0.127], ["Si", 0.1667, 0.6667, 0.1693], ["Si", 0.3333, 0.0, 0.1693], ["Si", 0.1667, 0.1667, 0.1693], ["Si", 0.3333, 0.5, 0.1693], ["Si", 0.5, 0.8333, 0.1693], ["Si", 0.5, 0.3333, 0.1693], ["Si", 0.6667, 0.6667, 0.1693], ["Si", 0.8333, 0.0, 0.1693], ["Si", 0.6667, 0.1667, 0.1693], ["Si", 0.8333, 0.5, 0.1693], ["Si", 0.0, 0.8333, 0.1693], ["Si", 0.0, 0.3333, 0.1693], ["C", 1.0, 0.5, 0.1833], ["C", 0.1667, 0.8333, 0.1833], ["C", 0.0, 0.0, 0.1833], ["C", 0.1667, 0.3333, 0.1833], ["C", 0.3333, 0.6667, 0.1833], ["C", 0.3333, 0.1667, 0.1833], ["C", 0.5, 0.5, 0.1833], ["C", 0.6667, 0.8333, 0.1833], ["C", 0.5, 1.0, 0.1833], ["C", 0.6667, 0.3333, 0.1833], ["C", 0.8333, 0.6667, 0.1833], ["C", 0.8333, 0.1667, 0.1833], ["Si", 1.0, 0.5, 0.2257], ["Si", 0.1667, 0.8333, 0.2257], ["Si", 0.0, 0.0, 0.2257], ["Si", 0.1667, 0.3333, 0.2257], ["Si", 0.3333, 0.6667, 0.2257], ["Si", 0.3333, 0.1667, 0.2257], ["Si", 0.5, 0.5, 0.2257], ["Si", 0.6667, 0.8333, 0.2257], ["Si", 0.5, 1.0, 0.2257], ["Si", 0.6667, 0.3333, 0.2257], ["Si", 0.8333, 0.6667, 0.2257], ["Si", 0.8333, 0.1667, 0.2257], ["C", 0.1667, 0.6667, 0.2399], ["C", 0.3333, 0.0, 0.2399], ["C", 0.1667, 0.1667, 0.2399], ["C", 0.3333, 0.5, 0.2399], ["C", 0.5, 0.8333, 0.2399], ["C", 0.5, 0.3333, 0.2399], ["C", 0.6667, 0.6667, 0.2399], ["C", 0.8333, 0.0, 0.2399], ["C", 0.6667, 0.1667, 0.2399], ["C", 0.8333, 0.5, 0.2399], ["C", 0.0, 0.8333, 0.2399], ["C", 0.0, 0.3333, 0.2399], ["H", 0.1667, 0.6667, 0.2638], ["H", 0.3333, 0.0, 0.2638], ["H", 0.1667, 0.1667, 0.2638], ["H", 0.3333, 0.5, 0.2638], ["H", 0.5, 0.8333, 0.2638], ["H", 0.5, 0.3333, 0.2638], ["H", 0.6667, 0.6667, 0.2638], ["H", 0.8333, 0.0, 0.2638], ["H", 0.6667, 0.1667, 0.2638], ["H", 0.8333, 0.5, 0.2638], ["H", 0.0, 0.8333, 0.2638], ["H", 0.0, 0.3333, 0.2638], ["N", 0.1815, 0.8572, 0.6535], ["Sc", 0.7861, 0.9954, 0.676], ["O", 0.421, 0.4338, 0.9124], ["O", 0.1751, 0.8334, 0.963], ["O", 0.3275, 0.8221, 0.7008], ["O", 0.0044, 0.5956, 0.9112], ["O", 0.4727, 0.1088, 0.8145], ["O", 0.6696, 0.3293, 0.6512], ["O", 0.7675, 0.5578, 0.7569], ["N", 0.5111, 0.016, 0.9595], ["O", 0.9331, 0.6732, 0.7118], ["N", 0.8051, 0.2524, 0.9175], ["O", 0.7843, 0.8814, 0.8471], ["Ge", 0.1528, 0.5707, 0.9288], ["O", 0.564, 0.2684, 0.7537], ["Sc", 0.9835, 0.2065, 0.9338], ["O", 0.5646, 0.461, 0.8052], ["O", 0.6582, 0.8179, 0.65], ["Sc", 0.426, 0.5333, 0.8185], ["O", 0.0613, 0.7835, 0.7587], ["O", 0.185, 0.3273, 0.9627], ["Sc", 0.4714, 0.1004, 0.8597], ["O", 0.6349, 0.9922, 0.7023], ["O", 0.4884, 0.9909, 0.6498], ["Sc", 0.6345, 0.645, 0.6783], ["Sc", 0.4593, 0.9166, 0.8039], ["Ge", 0.1976, 0.0995, 0.7308], ["Sc", 0.2635, 0.8477, 0.7446], ["O", 0.8232, 0.6784, 0.6519], ["N", 0.8365, 0.6811, 0.961], ["O", 0.7981, 0.3594, 0.7199], ["Ge", 0.7767, 0.88, 0.8046], ["Ge", 0.6702, 0.4203, 0.7305], ["O", 0.9228, 0.3207, 0.8555], ["Ge", 0.7662, 0.23, 0.8783], ["O", 0.0081, 0.0255, 0.7448], ["O", 0.1034, 0.2185, 0.8605], ["Sc", 0.8674, 0.7838, 0.7458], ["O", 0.2717, 0.0696, 0.7641], ["Ge", 0.3463, 0.9719, 0.6745], ["N", 0.3412, 0.1765, 0.959], ["Sc", 0.5901, 0.8193, 0.8641], ["O", 0.8245, 0.1588, 0.967], ["Ge", 0.272, 0.7977, 0.8802], ["O", 0.7467, 0.5485, 0.905], ["O", 0.9208, 0.0457, 0.9069], ["Sc", 0.787, 0.5746, 0.8059], ["Sc", 0.4448, 0.2534, 0.79], ["N", 0.0026, 0.0167, 0.658], ["Sc", 0.6007, 0.8414, 0.7324], ["O", 0.1478, 0.5034, 0.6991], ["Sc", 0.8332, 0.5117, 0.9411], ["O", 0.3108, 0.6344, 0.9629], ["O", 0.34, 0.6619, 0.6497], ["Sc", 0.6202, 0.1253, 0.7317], ["O", 0.0156, 0.5008, 0.9618], ["O", 0.7635, 0.8183, 0.7068], ["N", 0.0538, 0.3265, 0.76], ["O", 0.9505, 0.5324, 0.7942], ["Ge", 0.3556, 0.3418, 0.946], ["O", 0.6416, 0.2917, 0.8716], ["O", 0.5105, 0.5848, 0.8568], ["O", 0.9559, 0.824, 0.8951], ["Sc", 0.8895, 0.3429, 0.6779], ["Ge", 0.5161, 0.3077, 0.672], ["O", 0.1016, 0.7132, 0.8601], ["Ge", 0.1038, 0.1953, 0.6786], ["O", 0.7682, 0.0924, 0.7523], ["O", 0.6556, 0.8151, 0.9627], ["O", 0.1659, 0.3344, 0.6513], ["O", 0.9928, 0.499, 0.6503], ["Ge", 0.1098, 0.3936, 0.869], ["N", 0.889, 0.7947, 0.7982], ["O", 0.6407, 0.778, 0.905], ["Sc", 0.4861, 0.6724, 0.9335], ["O", 0.8222, 0.1717, 0.6493], ["Ge", 0.6787, 0.1642, 0.9469], ["O", 0.3189, 0.9763, 0.893], ["O", 0.472, 0.1375, 0.6959], ["N", 0.9497, 0.1927, 0.6995], ["O", 0.6807, 0.3246, 0.9644], ["Sc", 0.1107, 0.9174, 0.796], ["Ge", 0.3148, 0.6597, 0.6872], ["Sc", 0.9669, 0.983, 0.869], ["O", 0.3981, 0.848, 0.8503], ["O", 0.5049, 0.479, 0.6493], ["Ge", 0.9195, 0.6521, 0.8827], ["O", 0.4589, 0.6577, 0.7061], ["Ge", 0.1894, 0.4494, 0.7345], ["O", 0.1913, 0.9565, 0.7091], ["Sc", 0.834, 0.8444, 0.9335], ["O", 0.4789, 0.9335, 0.7569], ["N", 0.5825, 0.4474, 0.7003], ["Sc", 0.9746, 0.5685, 0.7475], ["Sc", 0.0013, 0.8141, 0.6783], ["O", 0.2463, 0.8201, 0.7979], ["O", 0.568, 0.7999, 0.8134], ["N", 0.1955, 0.4887, 0.8337], ["Sc", 0.0573, 0.275, 0.8067], ["O", 0.8119, 0.5788, 0.8505], ["N", 0.2691, 0.2893, 0.8059], ["Sc", 0.3214, 0.9868, 0.9391], ["O", 0.2004, 0.6196, 0.7508], ["O", 0.6434, 0.051, 0.8664], ["Ge", 0.2435, 0.202, 0.8413], ["O", 0.4896, 0.5034, 0.9655], ["Sc", 0.122, 0.6271, 0.8197], ["Ge", 0.9433, 0.1565, 0.7395], ["O", 0.7067, 0.8155, 0.7655], ["N", 0.1184, 0.4024, 0.9093], ["O", 0.3971, 0.2511, 0.8625], ["N", 0.2404, 0.26, 0.7095], ["O", 0.1411, 0.0096, 0.8393], ["N", 0.3149, 0.7166, 0.9103], ["Sc", 0.5767, 0.4552, 0.8771], ["O", 0.3565, 0.1809, 0.6511], ["O", 0.9035, 0.0734, 0.8037], ["O", 0.9814, 0.0095, 0.9625]]}, "definitions": "The barrier for holes is the channel's valence edge less the insulator's, and that for electrons is the insulator's conduction edge less the channel's. By our own rule, the glass's valence edge passes over one filled level for every 20 anions, which in oxides usually puts it 0.2 to 0.7 eV under the highest, and with nitrogen can put it further. Its conduction edge passes over up to as many empty levels that are spread over fewer than ten atoms.", "run_times": ["r²SCAN and HSE06 on the channel's crystal (8 atoms): 8 s on 16 vCPUs (Intel Xeon).", "melt, quench and vibrations of the glass with PET-MAD, 6 runs (114 atoms): 2,421 to 2,830 s each on 4 vCPUs (AMD EPYC).", "r²SCAN relaxation of the glass in the DFT code, 6 runs (114 atoms): 245 to 804 s each on 16 vCPUs (AMD EPYC, Intel Xeon).", "levels of the glass in the DFT code, once with HSE06 and twice with dielectric-dependent PBE0, 6 runs (114 atoms): 308 to 1,534 s each on 16 vCPUs (AMD EPYC, Intel Xeon).", "melt and quench of the insulator on the channel with PET-MAD, 10 runs (286 atoms): 560 to 1,545 s each on 16 vCPUs (AMD EPYC, Intel Xeon).", "r²SCAN relaxation of the stack in the DFT code, 10 runs (382 atoms): 212 to 466 s each on 16 vCPUs (AMD EPYC, Intel Xeon)."]}